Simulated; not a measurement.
{"formula": "NbSn2", "space_group": "Fddd", "property": "surface energy and work function", "of": {"face": "(0 0 1)", "termination": "half a plane of Sn, with Sn at 1.59 Å beneath it as cut"}, "method": {"name": "r²SCAN on a slab", "program": "dft", "known_error": "In our r²SCAN tests, work functions were 0.2 eV too low on average and up to 0.7 (37 faces of 16 crystals), and five elements' mean surface energies within 21% of measurement; compounds' are untested."}, "notes": ["The surface stress is rough: in our test on one face of a metal, it went from 0.8 to 1.9 N/m with the mesh and the thickness.", "The cut leaves half of one plane on each side, and a face that ends in a whole plane can have very different values.", "The cut breaks 42.6 Sn–Sn (3.18 to 3.66 Å) and 14.2 Nb–Sn (2.87 to 2.96 Å) bonds per nm², for the two new faces together.", "The slab is bare and stoichiometric. A learned potential (PET-OMat) chose its cut and starting positions, from which r²SCAN relaxed it. A reconstruction may have been missed, and no other thickness was tried.", "The values leave out spin–orbit coupling."], "caution": "Some of these results are doubtful; see the notes after them.", "values": {"surface_energy_J_per_m2": 1.06, "work_function_eV": 4.34, "tensile_surface_stress_averaged_over_directions_N_per_m": 2.3, "outer_atoms_move_out_from_slab_middle_A": {"Sn": -0.56}}, "structure": {"origin_choice": 2, "cell": {"a": 5.701, "b": 9.873, "c": 19.209}, "sites": [["Nb", "16g", 0.125, 0.125, 0.2523], ["Sn", "16f", 0.125, 0.2932, 0.125], ["Sn", "16g", 0.125, 0.125, 0.5422]], "relaxed_in": "r²SCAN", "starting_structure": "a measured one from the Crystallography Open Database", "slab": {"atoms": 24, "thickness_A": 19.2, "surface_cell": {"a": 5.7, "b": 5.7, "gamma": 60.0}}}, "ground_state": {"method": "r²SCAN", "program": "dft", "energy_above_hull_meV_per_atom": 0, "magnetic_order": "none"}, "notes_on_the_results": {"notes": ["Relaxing moves Sn atoms by up to 1.6 Å, so the values are of a face that has rearranged, and may no longer end as it was cut.", "The final run, on a finer mesh than the relaxation's, leaves forces of up to 0.08 eV/Å, so the moves are rough.", "Another cut of this face gives 1.11 J/m², as the mean of its two sides.", "The remaining notes are on the crystal's structure and ground state.", "Only estimates put some other structures of this formula higher, so one may still be lower. They rest on stored DFT results in the DFT code's r²SCAN+rVV10, shifted by a fit to the scale of the DFT code's r²SCAN. Only the shift depends on structures that a learned potential relaxed."]}, "run_times": {"this_property": ["The learned potential PET-OMat, first guess at the structure, which DFT may not use (12 atoms): 10 s on 4 vCPUs (AMD EPYC).", "The learned potential PET-OMat, screening and relaxations of candidate slabs, 3 runs (at most 112 atoms): from 39 s (1 face) to 5.7 min (14 faces) on 16 vCPUs, summing to 7.3 min.", "r²SCAN relaxation in a fixed cell, 5 runs (cell with vacuum): from 2.1 min (24 atoms, 49 k-points, 5 steps) to 13 min (36 atoms, 28 k-points, 7 steps) on 16 vCPUs (AMD EPYC), summing to 32 min.", "r²SCAN single point, 8 runs: from 21 s (12 atoms, 700 k-points) to 4.2 min (36 atoms, 60 k-points, cell with vacuum) on 16 vCPUs, summing to 14 min.", "Together these used 14 vCPU-hours.", "These runs were for 5 cuts of its faces together."]}}